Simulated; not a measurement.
{"formula": "Rb4AgF5", "space_group": "I4", "property": "effective masses", "method": {"name": "r²SCAN without spin–orbit coupling or phonons, as the bare bands' conductivity masses, averaged over each edge's carriers at 300 K", "program": "The DFT code and BoltzTraP2 26.3.1", "known_error": "We have no test on bands as narrow as its holes', whose masses depend strongly on the functional, and whose real carriers often hop as small polarons, while in our tests the electrons' masses of 12 semiconductors were 8% off HSE06's."}, "notes": ["A carrier's mass is the harmonic mean over directions.", "The distance to the next band is the least at one k-point, among the states within 0.1 eV of the edge.", "A density-of-states mass gives the effective density of states at 300 K, and can lie under the conductivity mass where a band isn't parabolic.", "Values are capped at 50 mₑ. A heavier mass is only rough, and the interpolation's noise can make it far too light.", "Coordinates of k are in the reciprocal axes of the conventional cell.", "The remaining notes are on the crystal's structure and ground state.", "r²SCAN puts Cu's and Ag's filled d levels too high, so such a compound's gap is typically 1 to 2 eV too narrow, and can close."], "caution": "Some of these results are doubtful; see the notes after them.", "structure": {"cell": {"a": 8.616, "c": 5.577}, "sites": [["Rb", "8c", 0.0975, 0.2957, 0], ["Ag", "2a", 0, 0, 0.4803], ["F", "2a", 0, 0, 0.0378], ["F", "8c", 0.0898, 0.2757, 0.5022]], "relaxed_in": "r²SCAN", "starting_structure": "a calculated one from the Alexandria database"}, "values": {"electron_mass_mₑ": 0.59, "electron_masses_by_direction_mₑ": {"in the ab plane": 0.6, "along c": 0.58}, "electron_density_of_states_mass_mₑ": 0.58, "effective_density_of_conduction_states_at_300_K_per_cm3": 1.1e+19, "conduction_bottom_at": "Γ", "distance_to_the_next_conduction_band_eV": 3.36, "hole_mass_mₑ": "over 50", "hole_masses_by_direction_mₑ": {"in the ab plane": "over 50", "along c": "over 50"}, "hole_density_of_states_mass_mₑ": 36, "effective_density_of_valence_states_at_300_K_per_cm3": 5.5e+21, "valence_top_at": "Γ", "distance_to_the_next_valence_band_eV": 0.06}, "ground_state": {"method": "r²SCAN", "program": "dft", "energy_above_hull_meV_per_atom": 32, "magnetic_order": "none"}, "notes_on_the_results": {"notes": ["Holes, whose edge lies at Γ: 150 mₑ in the ab plane and 130 along c, with a harmonic mean of 140. Their density-of-states mass, with all bands and valleys, is 36.2 mₑ. At the edge's own wavevector, the next band lies 0.64 eV lower. Among the states within 0.1 eV of the edge, that vertical distance falls to about 0.06 eV.", "With spin–orbit coupling the valence top is at a point near k = (0, 0, 0.3), so the holes' masses may differ from these."]}, "run_times": {"this_property": ["r²SCAN single point with band energies, 3 runs (10 atoms, 45 k-points): from 7 s (bands at 1 k-point) to 26 s (bands at 76 k-points) on 4 vCPUs (Intel Xeon), summing to 46 s.", "r²SCAN single point with band energies, 3 runs (10 atoms, 45 k-points): from 14 s (bands at 161 k-points) to 39 s (bands at 320 k-points) on 16 vCPUs (Intel Xeon), summing to 68 s.", "BoltzTraP2, band interpolation and Boltzmann transport (10 atoms, 3 bands, 251 irreducible k-points): 4 s on 4 vCPUs (AMD EPYC).", "Together these used 21 vCPU-minutes."]}}